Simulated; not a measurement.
{"formula": "CdGeAsP", "space_group": "Cc", "property": "point defect", "of": {"defect": "Al on Ge's site"}, "method": {"name": "r²SCAN supercell at one k-point, searched from several starting structures in PBEsol, corrected for its size, and set against HSE06's band edges", "program": "VASP 6.6.1, with our DFT code for the band edges and the permittivity, and pydefect 0.10.1 for the correction", "known_error": "Twenty-four acceptors' levels were 0.26 eV from measured ones on average, and mostly too deep; formation energies were 0.5 eV off for Schottky and Frenkel pairs, nearly all in halides, and a like calculation of neutral oxygen vacancies was 0.8 eV off."}, "notes": ["Charges from +1 to −1 were calculated, in a supercell of 48 atoms whose images lie 10.8 Å apart. There, at one mean-value k-point, away from Γ, VASP relaxed eight defect structures with PBEsol, and then, with r²SCAN, the best at each charge that the defect held. A relaxation stops, often at its first step in the second functional, once it is predicted to gain under 4 meV more in the first or 8 meV in the second, and that gain is counted. One that runs out of steps may have up to 50 meV left. The size correction (after Kumagai and Oba) uses a static permittivity of 14.8 to 14.9 by axis.", "Only the nearest neighbours are listed, so longer bonds may be left out."], "caution": "Some of these results are doubtful; see the notes after them.", "structure": {"cell": {"a": 8.302, "b": 8.304, "c": 6.871, "beta": 126.49}, "sites": [["Cd", "4a", 0, 0.1343, 0], ["Ge", "4a", 0.0128, 0.3795, 0.5005], ["As", "4a", 0.1481, 0.1378, 0.7493], ["P", "4a", 0.1182, 0.3931, 0.2513]], "relaxed_in": "r²SCAN", "starting_structure": "a calculated one from the Open Quantum Materials Database"}, "values": {"host_band_gap_eV": 1.03, "stable_charges": [0, -1], "transition_levels": [{"charges": "0/-1", "above_valence_band_eV": 0.01, "below_conduction_band_eV": 1.01, "kind": "shallow acceptor"}], "formation_energy_with_fermi_level_at_valence_band_top_eV": {"0": 0.83, "-1": 0.84}, "formation_energy_with_fermi_level_in_mid_gap_eV": 0.33, "growth_for_these_energies": {"favours_the_defect": "most", "chemical_potentials_from_elements_at_0_K_eV": {"Al": -1.28, "Ge": -0.07}, "in_equilibrium_with": ["solid CdGeAs₂ from the Materials Project", "solid AlP from the Materials Project", "solid Cd₃As₂ from the Materials Project", "solid CdP₂ from the Materials Project"]}}, "ground_state": {"method": "r²SCAN", "program": "our DFT code", "energy_above_hull_meV_per_atom": 3, "magnetic_order": "none"}, "notes_on_the_results": {"notes": ["Aligned by the mean electrostatic potential, HSE06's valence-band top lies 0.21 eV below r²SCAN's, and its conduction-band bottom 0.17 eV above r²SCAN's, whose gap is 0.65 eV with the supercell's settings. Unless it is said below, a deep level stays put while those edges move, so its depth changes by that edge's shift.", "The level (0/−1) is shallow: no deeper state of its hole was found by a search that began in PBEsol, and a hydrogen-like model with a calculated band mass of 0.25 free-electron masses binds it by roughly 0.015 eV.", "At a charge of −1, it has 2 P at 2.34 Å and 2 As at 2.44 Å, where Ge had 2 P at 2.35 Å and 2 As at 2.44 Å.", "These energies put the crystal 3 meV per atom above its competing phases of other formulas, which is within the functional's error, so it is taken as level with them, which narrows the chemical potentials' range or fixes them.", "With the Fermi level at the valence-band top, the formation energy is 2.26 eV at a charge of +1. By these runs that charge is never stable, and in a larger cell the defect may not keep it.", "With the Fermi level less than 0.19 eV below the conduction-band bottom its energy is below zero, so it would form until it had pushed the Fermi level back.", "The remaining notes are on the crystal's structure and ground state.", "At its size, the gap in r²SCAN is typically 20 to 40% too narrow, by our tests, and can be under half the real one."]}, "run_times": {"this_property": ["Our DFT code, r²SCAN single point (8 atoms, 60 k-points): 8 s on 4 vCPUs (AMD EPYC).", "Our DFT code, HSE06 single point with band energies (8 atoms, 75 k-points, bands at 3 k-points): 78 s on 16 vCPUs (AMD EPYC).", "Our DFT code, r²SCAN single point with band energies (8 atoms, 5×5×5 k-mesh, bands at 4 k-points): 14 s on 4 vCPUs (AMD EPYC).", "Our DFT code, r²SCAN DFPT Γ-point phonons, permittivity and Born charges with their ground state (8 atoms, 200 k-points, further k-points of its own for the field's response): 4.7 min on 16 vCPUs (AMD EPYC).", "pydefect, finite-size charge corrections, 7 runs: 2 to 3 s each on 4 vCPUs (AMD EPYC), summing to 15 s.", "Its runs, timed or not, include those on the perfect crystal, and any on an element, but not those behind its hull of competing phases."]}}